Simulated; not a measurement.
{"formula": "La3Ir2Ge4", "space_group": "C2/m", "property": "relaxed structure and formation energy", "method": {"name": "r²SCAN", "program": "dft", "known_error": "On alloys and other crystals with few anions or none in our tests, it missed measured formation enthalpies by 0.05 eV per atom and volumes by 1.5% on average. Its competing phases and elements may have used any of our builds. Put on one zero, their energies agreed within 0.13 meV per atom in nine of ten, but about one magnetic run in fifty ended in another state."}, "notes": ["A learned potential took the relaxation's first steps, and DFT finished it. No distortion of lower symmetry was looked for, except any that an order of spins or orbitals brings, so the crystal may be unstable against one.", "The values with spin–orbit coupling rest on a further run, with no atom moved. All the others leave it out.", "The hull is built from a list of measured and predicted phases of these elements, in the same method. Most of those were relaxed by a learned potential and then loosely by DFT, which in a few left the potential's cell as it was.", "In our tests the cohesive energies of 22 transition metals missed by 0.4 eV per atom on average, and a compound carries its elements' errors in proportion.", "The states at the Fermi level are averaged over about 0.1 eV.", "A label such as La1 counts that element's sites, in the structure's order.", "The formation energy is relative to double hcp La, fcc Ir and diamond Ge.", "Our list of phases has no other structure of this formula, so none was compared."], "values": {"formation_energy_eV_per_atom": -0.922, "energy_above_hull_meV_per_atom": 16, "cohesive_energy_eV_per_atom": 5.54, "band_gap_eV": 0.0, "states_at_fermi_level_per_eV_per_atom": 0.58, "unenhanced_sommerfeld_coefficient_mJ_per_K2_per_mol_of_atoms": 1.37, "density_g_per_cm3": 8.76, "volume_Å3_per_atom": 23.0, "magnetic_order": "none", "formation_energy_with_spin_orbit_eV_per_atom": -0.919, "band_gap_with_spin_orbit_eV": 0.0, "states_at_fermi_level_with_spin_orbit_per_eV_per_atom": 0.58, "dimensions_of_bonding": 3, "is_polar": false, "nearest_neighbours_Å": {"Ir–Ge": 2.44, "La–Ge": 3.16}, "neighbours": {"La1": "8 Ge (2 at 3.19, 2 at 3.29 and 4 at 3.41 Å) and 4 Ir at 3.21 Å", "La2": "8 Ge at 3.16 to 3.58 Å and 4 Ir (1 at 3.20, 1 at 3.32 and 2 at 3.37 Å)", "Ir": "3 Ge at 2.44 Å and 6 La at 3.20 to 3.37 Å", "Ge1": "2 Ir at 2.44 Å, 1 Ge at 2.55 Å and 6 La at 3.19 to 3.34 Å", "Ge2": "1 Ir at 2.44 Å, 2 Ge at 2.60 Å and 6 La at 3.16 to 3.58 Å"}, "lowest_mixture_of_other_formulas": [{"formula": "La2IrGe3", "space_group": "P6/mmm", "share_of_atoms": 0.667, "formation_energy_eV_per_atom": -0.936, "structure_is_by_analogy": true}, {"formula": "LaIrGe", "space_group": "P2_13", "share_of_atoms": 0.333, "formation_energy_eV_per_atom": -0.943, "structure_is_by_analogy": true}], "energy_above_that_mixture_meV_per_atom": 16}, "structure": {"cell": {"a": 11.613, "b": 4.246, "c": 8.547, "beta": 100.85}, "sites": [["La", "2a", 0, 0, 0], ["La", "4i", 0.3327, 0, 0.3457], ["Ir", "4i", 0.3966, 0, 0.7272], ["Ge", "4i", 0.0508, 0, 0.3799], ["Ge", "4i", 0.2663, 0, 0.9196]], "relaxed_in": "r²SCAN", "before_relaxation": {"source": "a calculated one from the Alexandria database", "space_group": "C2/m", "cell": {"a": 11.56, "b": 4.298, "c": 8.553, "beta": 102.02}, "sites": [["La", "2a", 0, 0, 0], ["La", "4i", 0.3309, 0, 0.3486], ["Ir", "4i", 0.3968, 0, 0.7272], ["Ge", "4i", 0.0473, 0, 0.3777], ["Ge", "4i", 0.264, 0, 0.9183]]}}, "notes_on_the_results": {"notes": ["No lower state came from starting with parallel or opposed spins."]}, "run_times": {"relaxation_and_ground_state": ["The learned potential PET-MAD, first guess at the structure, which DFT may not use (9 atoms): 13 s on 4 vCPUs (AMD EPYC).", "r²SCAN single point, 4 runs (9 atoms): from 14 s (162 k-points, light settings) to 18 s (48 k-points, spin-polarised) on 4 vCPUs, summing to 61 s.", "r²SCAN single point, 9 runs: from 7 s (9 atoms, 162 k-points, spin-polarised, light settings) to 20 s (18 atoms, 96 k-points, spin-polarised, light settings) on 16 vCPUs (AMD EPYC), summing to 2.0 min.", "r²SCAN relaxation (9 atoms, 200 k-points, 7 steps): 12 s on 16 vCPUs (AMD EPYC).", "r²SCAN single point with band energies (9 atoms, 225 k-points, bands at 347 k-points): 20 s on 16 vCPUs (AMD EPYC).", "r²SCAN single point with density of states (9 atoms, 108 k-points, 864-point k-mesh for the density of states): 15 s on 16 vCPUs (AMD EPYC).", "r²SCAN+SOC single point with density of states (9 atoms, 108 k-points, 864-point k-mesh for the density of states): 28 s on 16 vCPUs (AMD EPYC).", "Together these used 56 vCPU-minutes."]}}